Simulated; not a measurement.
{"formula": "LiSr2Si3", "space_group": "Fddd", "property": "relaxed structure and formation energy", "method": {"name": "r²SCAN", "program": "dft", "known_error": "On alloys and other crystals with few anions or none in our tests, it missed measured formation enthalpies by 0.05 eV per atom and volumes by 1.5% on average. Its competing phases and elements may have used one too. Put on one zero, their energies agreed within 0.13 meV per atom in nine of ten, but about one magnetic run in fifty ended in another state."}, "notes": ["A learned potential took the relaxation's first steps, and DFT finished it. No distortion of lower symmetry was looked for, except any that an order of spins or orbitals brings, so the crystal may be unstable against one.", "The hull is built from a list of measured and predicted phases of these elements, in the same method. Most of those were relaxed by a learned potential and then loosely by DFT, which in a few left the potential's cell as it was.", "A label such as Sr1 counts that element's sites, in the structure's order."], "caution": "Some of these results are doubtful; see the notes after them.", "structure": {"origin_choice": 2, "cell": {"a": 8.523, "b": 14.813, "c": 18.245}, "sites": [["Li", "16f", 0.125, 0.2922, 0.125], ["Sr", "16g", 0.125, 0.125, 0.0009], ["Sr", "16g", 0.125, 0.125, 0.5006], ["Si", "16f", 0.125, 0.4642, 0.125], ["Si", "32h", 0.1154, 0.2949, 0.878]], "relaxed_in": "r²SCAN", "before_relaxation": {"source": "a calculated one from the Materials Project", "space_group": "Fddd", "origin_choice": 2, "cell": {"a": 8.519, "b": 14.806, "c": 18.261}, "sites": [["Li", "16f", 0.125, 0.292, 0.125], ["Sr", "16g", 0.125, 0.125, 0.0009], ["Sr", "16g", 0.125, 0.125, 0.5005], ["Si", "16f", 0.125, 0.4642, 0.125], ["Si", "32h", 0.1153, 0.2949, 0.8779]]}}, "values": {"formation_energy_eV_per_atom": -0.511, "energy_above_hull_meV_per_atom": 0, "cohesive_energy_eV_per_atom": 3.71, "band_gap_eV": 0.0, "states_at_fermi_level_per_eV_per_atom": 0.08, "unenhanced_sommerfeld_coefficient_mJ_per_K2_per_mol_of_atoms": 0.19, "density_g_per_cm3": 3.07, "volume_Å3_per_atom": 23.99, "magnetic_order": "none", "dimensions_of_bonding": 3, "is_polar": false, "nearest_neighbours_Å": {"Si–Si": 2.37, "Li–Si": 2.55, "Sr–Si": 3.24}, "neighbours": {"Li": "3 Si (1 at 2.55 and 2 at 2.56 Å) and 6 Sr (2 at 3.35, 2 at 3.36 and 2 at 3.37 Å)", "Sr1": "8 Si at 3.34 to 3.42 Å and 4 Li (2 at 3.35 and 2 at 3.37 Å)", "Sr2": "10 Si at 3.24 to 3.44 Å and 2 Li at 3.36 Å", "Si1": "2 Si at 2.37 Å, 1 Li at 2.55 Å and 6 Sr (2 at 3.29 and 4 at 3.40 Å)", "Si2": "2 Si at 2.37 and 2.38 Å, 1 Li at 2.56 Å and 6 Sr at 3.24 to 3.44 Å"}, "lowest_mixture_of_other_formulas": [{"formula": "LiSrSi2", "space_group": "Pnma", "share_of_atoms": 0.667, "formation_energy_eV_per_atom": -0.469, "structure_is_by_analogy": true}, {"formula": "SrSi", "space_group": "Cmcm", "share_of_atoms": 0.333, "formation_energy_eV_per_atom": -0.547, "structure_is_from": "the Materials Project"}], "energy_above_that_mixture_meV_per_atom": -17}, "notes_on_the_results": {"notes": ["The states at the Fermi level are averaged over about 0.1 eV. Its bands overlap so little that this average may be what gives it most of them, so they and the Sommerfeld coefficient are only rough.", "The formation energy is relative to bcc Li, fcc Sr (ferromagnetic in r²SCAN, unlike the real metal; the moments lower it by about 8 meV per atom) and diamond Si.", "Another structure of this formula, one built by analogy with a form of LiSr₂Ge₃, in space group Fmmm, lies 2 meV per atom above the crystal, which counts as a tie, and has nearly the same volume.", "The relaxed crystal is itself among the listed phases, one from the Materials Project, and the Materials Project or the COD lists a sample in its space group.", "No moments survive from a start with parallel spins.", "Any gap is under 0.05 eV, as the valence and conduction bands touch or nearly do. They are at most 0.01 eV apart.", "Its bands, in r²SCAN, touch or overlap only slightly, and that functional can close a real gap."]}, "run_times": {"relaxation_and_ground_state": ["The learned potential PET-MAD, first guess at the structure, which DFT may not use (24 atoms): 9 s on 4 vCPUs (Intel Xeon).", "r²SCAN single point (24 atoms, 3×3×3 k-mesh, spin-polarised): 24 s on 4 vCPUs (AMD EPYC).", "r²SCAN single point, 3 runs (24 atoms): from 7 s (4×4×4 k-mesh, light settings) to 29 s (4×4×4 k-mesh, spin-polarised, light settings) on 16 vCPUs, summing to 54 s.", "r²SCAN relaxation (24 atoms, 96 k-points, 5 steps): 24 s on 16 vCPUs (AMD EPYC).", "r²SCAN single point with band energies, 3 runs (24 atoms, 96 k-points): from 17 s (bands at 18 k-points) to 31 s (bands at 96 k-points) on 16 vCPUs (AMD EPYC), summing to 65 s.", "Together these used 40 vCPU-minutes."]}}